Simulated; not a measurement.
{"formula": "MoCrFe", "space_group": "Imma", "property": "altermagnetism and spin splitting", "method": {"name": "r²SCAN", "program": "dft", "known_error": "Its classing of a given order agreed with a second analysis for all 137 antiferromagnets in our tests, so it is as sure as the calculated order and structure."}, "notes": ["The remaining notes are on the crystal's structure and ground state.", "r²SCAN puts the magnetic metals Cr, Fe and Co too low in energy beside many of their compounds, so one that has been made can seem unstable, most of all where that element is among its competing phases.", "r²SCAN can give a metal moments that are too large, or that the real one lacks, and can choose the wrong order."], "caution": "The crystal's structure or ground state is in some doubt; see the notes after the results.", "structure": {"cell": {"a": 4.682, "b": 4.721, "c": 6.901}, "sites": [["Mo", "4e", 0, 0.25, 0.6253], ["Cr", "4c", 0.25, 0.25, 0.25], ["Fe", "4a", 0, 0, 0]], "relaxed_in": "r²SCAN", "starting_structure": "a calculated one from the Alexandria database"}, "values": {"is_altermagnet": false, "largest_spin_moment_within_a_sphere_μB": 2.11, "best_other_order_less_best_altermagnet_meV_per_magnetic_atom": -16}, "ground_state": {"method": "r²SCAN", "program": "dft", "energy_above_hull_meV_per_atom": 243, "magnetic_order": "antiferromagnetic"}, "notes_on_the_results": {"notes": ["In the calculated order, spins are parallel out to 2.40 Å, and opposed in all of the Cr–Fe pairs at 4.09 Å and in none at 4.11 Å. The real crystal's pattern can be another.", "It isn't an altermagnet, since a translation takes one spin's atoms to the other's, which makes the two spins' bands the same at every k-point. Of the orders that were searched, the best altermagnet lies 16 meV per magnetic atom higher.", "The remaining notes are on the crystal's structure and ground state.", "In its magnetic order, a distortion strains the crystal by up to 0.5%, which is averaged out in the structure that is given."]}}